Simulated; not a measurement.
{"formula": "LaNiCuSn2", "space_group": "P4/nmm", "property": "Bader charges", "method": {"name": "r²SCAN, with Bader's analysis of the density", "program": "our DFT code", "known_error": "In our tests on over 100 crystals, our DFT code's and VASP's mean charges of an element differed by 0.01 e in the median, and by about 0.3 e at most, in perchlorates, where our DFT code's match a calculation with all the electrons."}, "notes": ["Sites are numbered by element in the order of the structure's list, and are given only where an element's atoms differ by 0.05 e or more.", "A Bader charge is not an oxidation state: in a salt it's usually smaller, and in an alloy it also counts how the atoms share the space.", "Our own script averages the atoms' charges, and gives any maximum of the density on a bond between two like atoms of a non-metal or metalloid to those atoms.", "Electrons between the atoms, as in an electride, count as an atom's unless the density has a maximum there.", "The values leave out spin–orbit coupling."], "structure": {"origin_choice": 2, "cell": {"a": 4.467, "c": 10.42}, "sites": [["La", "2c", 0.25, 0.25, 0.2453], ["Ni", "2c", 0.25, 0.25, 0.6229], ["Cu", "2a", 0.75, 0.25, 0], ["Sn", "2b", 0.75, 0.25, 0.5], ["Sn", "2c", 0.25, 0.25, 0.8655]], "relaxed_in": "r²SCAN", "starting_structure": "a calculated one from the Open Quantum Materials Database"}, "values": {"mean_charges_e": {"La": 1.52, "Ni": -0.67, "Cu": -0.36, "Sn": -0.24}, "charges_of_unlike_sites_e": {"Sn1": -0.08, "Sn2": -0.41}, "mean_basin_volumes_Å3": {"La": 22.8, "Ni": 16.9, "Cu": 16.8, "Sn": 23.7}}, "ground_state": {"method": "r²SCAN", "program": "our DFT code", "energy_above_hull_meV_per_atom": 0, "magnetic_order": "none"}, "run_times": {"this_property": ["Our DFT code, r²SCAN single point with Bader charges (10 atoms, 432 k-points): 39 s on 4 vCPUs (AMD EPYC)."]}}